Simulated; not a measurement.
{"series": "Core levels after a step on amorphous SiO₂ with 4.1 OH per nm²: first ZrL₄ binds at O–H and loses L as HL; and in this step the grafted group loses L as HL to another O–H", "what_changes": "the ligand L", "about": "These values are gathered from the members' own records, and the series may have further members that aren't given here. A pair of members is compared in the methods that have both. The methods disagree on it if two put it in opposite orders, each by more than any stated margin, and it's otherwise too close to tell if one is within that margin. Signs are counted likewise. A percentage is null where the mean size is within the margin. Agreement between methods doesn't show that they're right.", "quantities": [{"quantity": "Zr 3d5/2 binding energy from the clean face's vacuum level, in eV", "methods_and_checks": ["Plane-wave PAW DFT in VASP 6.6.1, as the difference of total energies with and without a core hole, corrected on a surface for the hole's periodic images. Each functional takes the same structure, which r²SCAN+rVV10 in our DFT code relaxed, mostly from a learned potential's proposal. Each element's binding energies are tied to one measured line, so the functionals' agreement on their size shows little, and it's their changes between members that test them. The runs have a frozen core, and on our test molecules r²SCAN's 2p shifts of Al, Si, P and S were on average 6 to 7% larger than all-electron PySCF's, by up to 0.6 eV, and some metals' were off by as large a share or more. A small shift whose initial- and final-state parts nearly cancel can be off by a larger one. A member with unlike atoms of an element gives the sort that its note names. Unless the quantity names an element, that atom can be of another element from one member to the next, as the one that binds comes first. Outside metals each face has its own zero, its vacuum level, so a change of binding energy between faces includes that of their potentials, and spectra wouldn't show it as it stands. Members can differ in their site and coverage, and their own records have the known errors."], "members": [{"member": "Cl", "note": "3d5/2 of Zr in Cl2Zr, bonded to 2 Cl, and to 2 O of the surface; its sort is unchecked against measurements", "r²SCAN": 188.57, "HSE06": 188.62, "PBEsol": 188.17}, {"member": "NEtMe", "note": "3d5/2 of Zr in C6H16N2Zr, bonded to 2 N, and to 2 O of the surface; its sort is unchecked against measurements", "r²SCAN": 186.67, "HSE06": 186.68, "PBEsol": 186.35}, {"member": "NMe₂", "note": "3d5/2 of Zr in C4H12N2Zr, bonded to 2 N, and to 2 O of the surface; its own record has a doubt; its sort is unchecked against measurements", "r²SCAN": 186.77, "HSE06": 186.78, "PBEsol": 186.45}], "agreement": {"margin": 0.1, "all methods": {"on_each_member's_sign": {"agree": 3, "disagree": 0}, "on_each_pair's_order": {"agree": 2, "disagree": 0, "too_close_to_tell": 1}}, "HSE06 against r²SCAN": {"on_each_member's_sign": {"agree": 3, "disagree": 0}, "on_each_pair's_order": {"agree": 2, "disagree": 0, "too_close_to_tell": 1}, "mean_difference": 0.0233, "mean_absolute_difference_as_percent_of_the_mean_size": 0.0, "mean_absolute_difference_in_changes_between_members_as_percent_of_their_mean_size": 2.1}, "PBEsol against r²SCAN": {"on_each_member's_sign": {"agree": 3, "disagree": 0}, "on_each_pair's_order": {"agree": 2, "disagree": 0, "too_close_to_tell": 1}, "mean_difference": -0.347, "mean_absolute_difference_as_percent_of_the_mean_size": 0.2, "mean_absolute_difference_in_changes_between_members_as_percent_of_their_mean_size": 4.2}}}, {"quantity": "shift from the substrate's own line, of a surface atom that the species has changed, in eV", "methods_and_checks": ["Plane-wave PAW DFT in VASP 6.6.1, as the difference of total energies with and without a core hole, corrected on a surface for the hole's periodic images. Each functional takes the same structure, which r²SCAN+rVV10 in our DFT code relaxed, mostly from a learned potential's proposal. Each element's binding energies are tied to one measured line, so the functionals' agreement on their size shows little, and it's their changes between members that test them. The runs have a frozen core, and on our test molecules r²SCAN's 2p shifts of Al, Si, P and S were on average 6 to 7% larger than all-electron PySCF's, by up to 0.6 eV, and some metals' were off by as large a share or more. A small shift whose initial- and final-state parts nearly cancel can be off by a larger one. A member with unlike atoms of an element gives the sort that its note names. Unless the quantity names an element, that atom can be of another element from one member to the next, as the one that binds comes first. Outside metals each face has its own zero, its vacuum level, so a change of binding energy between faces includes that of their potentials, and spectra wouldn't show it as it stands. Members can differ in their site and coverage, and their own records have the known errors."], "members": [{"member": "Cl", "note": "1s of surface O bonded to Si, and to Zr of the species; its sort is unchecked against measurements", "r²SCAN": -0.69, "HSE06": -0.65, "PBEsol": -0.62}, {"member": "NEtMe", "note": "1s of surface O bonded to Si, and to Zr of the species; its sort is unchecked against measurements", "r²SCAN": -1.58, "HSE06": -1.53, "PBEsol": -1.49}, {"member": "NMe₂", "note": "1s of surface O bonded to Si, and to Zr of the species; its own record has a doubt; its sort is unchecked against measurements", "r²SCAN": -1.49, "HSE06": -1.44, "PBEsol": -1.41}], "agreement": {"margin": 0.1, "all methods": {"on_each_member's_sign": {"agree": 3, "disagree": 0}, "on_each_pair's_order": {"agree": 2, "disagree": 0, "too_close_to_tell": 1}}, "HSE06 against r²SCAN": {"on_each_member's_sign": {"agree": 3, "disagree": 0}, "on_each_pair's_order": {"agree": 2, "disagree": 0, "too_close_to_tell": 1}, "mean_difference": 0.0467, "mean_absolute_difference_as_percent_of_the_mean_size": 3.7, "mean_absolute_difference_in_changes_between_members_as_percent_of_their_mean_size": 1.1}, "PBEsol against r²SCAN": {"on_each_member's_sign": {"agree": 3, "disagree": 0}, "on_each_pair's_order": {"agree": 2, "disagree": 0, "too_close_to_tell": 1}, "mean_difference": 0.08, "mean_absolute_difference_as_percent_of_the_mean_size": 6.4, "mean_absolute_difference_in_changes_between_members_as_percent_of_their_mean_size": 2.2}}}, {"quantity": "N 1s binding energy from the clean face's vacuum level, in eV", "methods_and_checks": ["Plane-wave PAW DFT in VASP 6.6.1, as the difference of total energies with and without a core hole, corrected on a surface for the hole's periodic images. Each functional takes the same structure, which r²SCAN+rVV10 in our DFT code relaxed, mostly from a learned potential's proposal. Each element's binding energies are tied to one measured line, so the functionals' agreement on their size shows little, and it's their changes between members that test them. The runs have a frozen core, and on our test molecules r²SCAN's 2p shifts of Al, Si, P and S were on average 6 to 7% larger than all-electron PySCF's, by up to 0.6 eV, and some metals' were off by as large a share or more. A small shift whose initial- and final-state parts nearly cancel can be off by a larger one. A member with unlike atoms of an element gives the sort that its note names. Unless the quantity names an element, that atom can be of another element from one member to the next, as the one that binds comes first. Outside metals each face has its own zero, its vacuum level, so a change of binding energy between faces includes that of their potentials, and spectra wouldn't show it as it stands. Members can differ in their site and coverage, and their own records have the known errors."], "members": [{"member": "NEtMe", "note": "1s of N in C6H16N2Zr, bonded to 2 C and Zr; its sort is unchecked against measurements", "r²SCAN": 403.27, "HSE06": 403.32, "PBEsol": 403.42}, {"member": "NMe₂", "note": "1s of N in C4H12N2Zr, bonded to 2 C and Zr; its own record has a doubt; its sort is unchecked against measurements", "r²SCAN": 403.44, "HSE06": 403.5, "PBEsol": 403.59}], "agreement": {"margin": 0.1, "all methods": {"on_each_member's_sign": {"agree": 2, "disagree": 0}, "on_each_pair's_order": {"agree": 1, "disagree": 0}}, "HSE06 against r²SCAN": {"on_each_member's_sign": {"agree": 2, "disagree": 0}, "on_each_pair's_order": {"agree": 1, "disagree": 0}, "mean_difference": 0.055, "mean_absolute_difference_as_percent_of_the_mean_size": 0.0, "mean_absolute_difference_in_changes_between_members_as_percent_of_their_mean_size": 5.9}, "PBEsol against r²SCAN": {"on_each_member's_sign": {"agree": 2, "disagree": 0}, "on_each_pair's_order": {"agree": 1, "disagree": 0}, "mean_difference": 0.15, "mean_absolute_difference_as_percent_of_the_mean_size": 0.0, "mean_absolute_difference_in_changes_between_members_as_percent_of_their_mean_size": 0.0}}}, {"quantity": "C 1s binding energy from the clean face's vacuum level, in eV", "methods_and_checks": ["Plane-wave PAW DFT in VASP 6.6.1, as the difference of total energies with and without a core hole, corrected on a surface for the hole's periodic images. Each functional takes the same structure, which r²SCAN+rVV10 in our DFT code relaxed, mostly from a learned potential's proposal. Each element's binding energies are tied to one measured line, so the functionals' agreement on their size shows little, and it's their changes between members that test them. The runs have a frozen core, and on our test molecules r²SCAN's 2p shifts of Al, Si, P and S were on average 6 to 7% larger than all-electron PySCF's, by up to 0.6 eV, and some metals' were off by as large a share or more. A small shift whose initial- and final-state parts nearly cancel can be off by a larger one. A member with unlike atoms of an element gives the sort that its note names. Unless the quantity names an element, that atom can be of another element from one member to the next, as the one that binds comes first. Outside metals each face has its own zero, its vacuum level, so a change of binding energy between faces includes that of their potentials, and spectra wouldn't show it as it stands. Members can differ in their site and coverage, and their own records have the known errors."], "members": [{"member": "NEtMe", "note": "1s of C in C6H16N2Zr, bonded to 3 H and N; its sort is unchecked against measurements", "r²SCAN": 290.8, "HSE06": 290.82, "PBEsol": 290.74}, {"member": "NMe₂", "note": "1s of C in C4H12N2Zr, bonded to 3 H and N; its own record has a doubt; its sort is unchecked against measurements", "r²SCAN": 291.17, "HSE06": 291.19, "PBEsol": 291.13}], "agreement": {"margin": 0.1, "all methods": {"on_each_member's_sign": {"agree": 2, "disagree": 0}, "on_each_pair's_order": {"agree": 1, "disagree": 0}}, "HSE06 against r²SCAN": {"on_each_member's_sign": {"agree": 2, "disagree": 0}, "on_each_pair's_order": {"agree": 1, "disagree": 0}, "mean_difference": 0.02, "mean_absolute_difference_as_percent_of_the_mean_size": 0.0, "mean_absolute_difference_in_changes_between_members_as_percent_of_their_mean_size": 0.0}, "PBEsol against r²SCAN": {"on_each_member's_sign": {"agree": 2, "disagree": 0}, "on_each_pair's_order": {"agree": 1, "disagree": 0}, "mean_difference": -0.05, "mean_absolute_difference_as_percent_of_the_mean_size": 0.0, "mean_absolute_difference_in_changes_between_members_as_percent_of_their_mean_size": 5.4}}}]}